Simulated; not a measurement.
{"formula": "Ga2Ti7O6", "space_group": "C2/m", "property": "dilute substitutional solute", "of": {"solute": "Cu"}, "method": {"name": "r²SCAN supercell, relaxed in a fixed cell and corrected for its strain", "program": "dft", "known_error": "In pure non-magnetic metals, plain r²SCAN missed 22 measured heats of solution by 0.13 eV on average and up to 0.5, 32 changes of volume by 0.6 Å³ and up to 3.8, with transition metals' the worst, and 18 bindings with a vacancy by 0.07 eV and up to 0.2, and all three heats at saturation were 0.3 to 0.7 eV too high; no compound was checked."}, "notes": ["One atom of Cu took the place of one of Ga or Ti or O in a supercell of 60 atoms that repeats every 9.3 Å, and the atoms were relaxed in the fixed cell. Each of eight unlike sites was calculated.", "An element's sites are numbered in the order in which the structure lists them."], "values": {"replaces": "Ga", "heat_of_solution_from_its_element_eV": 0.46, "chemical_potential_of_the_replaced_atom_for_that_heat_from_its_element_eV": -0.45, "heat_of_solution_at_saturation_eV": 0.46, "change_of_volume_Å3_per_solute_atom": -1.6}, "structure": {"cell": {"a": 17.243, "b": 2.964, "c": 7.213, "beta": 105.86}, "sites": [["Ga", "4i", 0.0619, 0, 0.6874], ["Ti", "2a", 0, 0, 0], ["Ti", "4i", 0.2101, 0, 0.6541], ["Ti", "4i", 0.3385, 0, 0.0394], ["Ti", "4i", 0.4259, 0, 0.6194], ["O", "4i", 0.2343, 0, 0.1475], ["O", "4i", 0.3108, 0, 0.5414], ["O", "4i", 0.4193, 0, 0.8831]], "relaxed_in": "r²SCAN", "starting_structure": "a calculated one from the Open Quantum Materials Database"}, "ground_state": {"method": "r²SCAN", "program": "dft", "energy_above_hull_meV_per_atom": 0, "magnetic_order": "none"}, "notes_on_the_results": {"notes": ["Its heat of solution on Ga is 0.46 eV, counted from fcc Cu (space group Fm-3m). That is for the growth of the host that favours the solute most, with a chemical potential, counted from the element at 0 K, of −0.45 eV for Ga, in equilibrium with solid TiO from the Materials Project and solid Ti₃Ga₂O from Alexandria. The heat would be 1.77 eV on Ti4, 2.04 eV on Ti3, 2.44 eV on Ti2, 2.57 eV on Ti1, 2.85 eV on O1, 3.32 eV on O3 and 3.56 eV on O2, in the growth that favours each. So those differences needn't be site preferences. The Cu prefers the site of Ga to that of Ti4 by 1.67 eV where the host is grown poorest in Ga or O, and the site of Ga to that of Ti4 by 1.03 eV where it is poorest in Ti. None of the compounds of Cu that were calculated would form first in that growth, so the heat at saturation is the same. The higher the heat at saturation, the less dissolves.", "With the Cu on Ga, relaxing moves the nearest atoms: 8 Ti by between 0.02 Å inwards and 0.09 Å outwards; 3 Ga by 0.05 Å inwards. The Cu ends 0.06 Å off the site, and as nearest neighbours has 8 Ti at 2.66 to 2.84 Å and 3 Ga at 2.85 to 2.91 Å. By the cell's stress and the host's bulk modulus, each atom of Cu would shrink the crystal by 1.6 Å³, or 14% of a mean atom's volume. The Cu has next to no moment.", "On Ti4 the Cu would change the volume by −1.4 Å³, and has 2 O at 2.07 to 2.23 Å. On Ti3 it would change the volume by +3.1 Å³, and has 4 O at 2.06 to 2.66 Å and 2 Ga at 2.37 Å. On Ti2 it would change the volume by +1.5 Å³, and has 5 O at 2.13 to 2.47 Å and 1 Ga at 2.33 Å. On Ti1 it would change the volume by +1.9 Å³, ends 0.55 Å off the site, and has 4 O at 2.16 to 2.27 Å and 1 Ga at 2.32 Å. On O1 it would change the volume by +6.2 Å³, ends 1.22 Å off the site, and has 4 O at 2.20 Å and 4 Ti at 2.48 to 2.51 Å.", "No site between the atoms was calculated. Each cell was relaxed again after the Cu had been pushed 0.3 Å off its place, so that no symmetry could hold it. That lowered the cell's energy by 0.14 eV for the lone Cu on Ti1, and the results above are for that form. A lower form may still have been missed. Zero-point motion and the entropy of vibrations are left out."]}, "run_times": {"this_property": ["Choice of a supercell: 2 s on 16 vCPUs (AMD EPYC).", "r²SCAN single point (15 atoms, 840 k-points): 53 s on 16 vCPUs (AMD EPYC).", "r²SCAN single point, 20 runs: from 46 s (60 atoms, 3×3×3 k-mesh, spin-polarised) to 11 min (60 atoms, 210 k-points, spin-polarised) on 16 vCPUs (AMD EPYC), summing to 57 min.", "r²SCAN relaxation in a fixed cell, 26 runs (60 atoms, 3×3×3 k-mesh): from 33 s (5 steps) to 3.8 min (12 steps) on 16 vCPUs, summing to 37 min.", "Together these used 25 vCPU-hours.", "Its runs, timed or not, include those on the perfect crystal, but not any shared ones behind its elements' energies and its competing phases."]}}